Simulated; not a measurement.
{"formula": "AuRhTe2", "space_group": "R-3m", "property": "optical response and colour of a metal", "method": {"name": "r²SCAN+rVV10", "program": "dft", "known_error": "In our tests on 21 metals, its reflectance near 633 nm missed the measured one by 4 percentage points in the median, but by 19 to 28 in copper, TiN and AuAl₂, and in an earlier test by 38 in VN."}, "notes": ["The spectrum is that of independent particles, without local fields or spin–orbit coupling. The free electrons' damping isn't calculated, but taken as 0.1 eV. The transitions between bands are smeared by 0.1 eV, and their lifetimes, which would smooth peaks and dips, are left out.", "A reflectance is a flat surface's at normal incidence, and the colour is that of its mirror reflection in daylight. They and ε are means over polarisations. The film is free-standing and has that mean ε, and the sunlight is AM1.5G. The sphere is far smaller than the wavelength, and a value for a range is a mean over photon energy.", "r²SCAN+rVV10 puts the filled d bands of Au too high, so any transitions from them begin too low, in a true metal by some tenths of an eV."], "caution": "Some of these results are doubtful; see the notes after them.", "values": {"unscreened_plasma_energy_of_free_electrons_eV": null, "polarisation_of_plasmon_and_onset": "none, as they are those of the mean ε", "lowest_plasmon_eV": null, "interband_onset_eV": null, "reflectance_percent": {"450 nm": 43, "550 nm": 44, "633 nm": 43, "650 nm": 42}, "permittivity_at_633_nm": {"ε1": 13, "ε2": 14}, "interband_ε2": {"0.5 eV": 0.08, "0.75 eV": 0.0, "1 eV": 0.68, "1.25 eV": 7.0, "1.5 eV": 14, "2 eV": 14, "3 eV": 11, "5 eV": 9.1}, "colour_CIELAB": {"L*": 72, "a*": -1, "b*": 1, "C*": 1}, "sunlight_absorbed_by_an_opaque_piece_percent": 58, "daylight_through_a_10_nm_film_percent": 28, "width_of_hyperbolic_range_eV": 0.0, "absorption_of_a_small_sphere_in_water_um2_per_um3": {"400 to 700 nm": 12, "700 to 1350 nm": 2.3}, "mean_interband_ε2_from_800_to_2500_nm": 4.2}, "structure": {"cell": {"a": 3.962, "c": 23.414}, "sites": [["Au", "3a", 0, 0, 0], ["Rh", "3b", 0, 0, 0.5], ["Te", "6c", 0, 0, 0.11]], "relaxed_in": "r²SCAN+rVV10", "starting_structure": "a calculated one from the Alexandria database"}, "ground_state": {"method": "r²SCAN+rVV10", "program": "dft", "energy_above_hull_meV_per_atom": 136, "magnetic_order": "none"}, "notes_on_the_results": {"notes": ["In this method it is a semimetal, whose few free carriers depend on how the Fermi level is smeared. Their plasma energy comes out about 1.4 eV (1.3 across c and 1.6 along c), which is too rough to count as a value, and the plasmon gets none either.", "Up to 8 eV, the mean ε₂ of the transitions between bands has local peaks of 15 at 2.2 eV and 13 at 4.0 eV. It is already over 1 at 0.3 eV, the lowest energy that is looked at, so no onset is given. But it falls under 1 higher up. Counting only energies below 5 eV, it stays there longest from 0.33 eV, and that stretch ends at 1.02 eV.", "At 633 nm, depending on the polarisation, it reflects 42% across c and 45% along c, a contrast of 3 points.", "The absorption of a small sphere of it in water has no strong, clear peak between 0.5 and 5 eV, but rises to 50 μm² per μm³ by 5 eV. The sphere's plasmon needs ε₁ near −3.5 and a small ε₂.", "From 4.81 eV to 7.85 eV, ε₁ is negative for one polarisation and positive for another. But to count as hyperbolic it has to be larger in size than ε₂ in both, and no such range is 0.05 eV wide. Within that stretch it comes nearest at 6.36 eV, where ε is 1.9 + 4.5i across c and −4.0 + 5.4i along c.", "The remaining notes are on the crystal's structure and ground state.", "Spin–orbit coupling takes the ground state's density of states at the Fermi level from 0.15 to 0.19 per eV per atom."]}, "run_times": {"this_property": ["r²SCAN+rVV10 single point with independent-particle optics (4 atoms, 722 k-points, 361-point k-mesh for the optics, 70 bands, k·p interpolation between the k-points): 49 s on 4 vCPUs (Intel Xeon)."]}}